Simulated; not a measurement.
{"formula": "Cu2ScGaO4", "space_group": "P-3m1", "property": "point defect", "of": {"defect": "interstitial H"}, "method": {"name": "r²SCAN supercell at one k-point, searched from several starting structures in PBEsol, corrected for its size, and set against HSE06's band edges", "program": "VASP 6.6.1, with our DFT code for the band edges and the permittivity, and pydefect 0.10.1 for the correction", "known_error": "Hydrogen's levels were 0.07 eV from measured ones on average in eight semiconductors; formation energies were 0.5 eV off for Schottky and Frenkel pairs, nearly all in halides, and a like calculation of neutral oxygen vacancies was 0.8 eV off."}, "notes": ["Charges from +1 to −1 were calculated, in a supercell of 96 atoms whose images lie 10.7 Å apart. There, at one mean-value k-point, away from Γ, VASP relaxed twelve defect structures with PBEsol, and then, with r²SCAN, the best at each charge that the defect held. A relaxation stops, often at its first step in the second functional, once it is predicted to gain under 4 meV more in the first or 8 meV in the second, and that gain is counted. One that runs out of steps may have up to 50 meV left. The size correction (after Kumagai and Oba) uses a static permittivity of 7.4 to 13.1 by axis.", "H₂ and O₂ are taken as no richer than at 1000 K and 1 bar, and all else is at 0 K. Steam and hydrogen's other gaseous compounds are counted only as solids at 0 K, so in a crystal that hydrogen reduces easily the true formation energy is higher.", "The remaining notes are on the crystal's structure and ground state.", "r²SCAN binds monovalent Cu in oxides too weakly against divalent Cu and the metal, by about 0.1 eV for each Cu atom in our test against measurement. So it makes Cu₂O unstable against CuO and Cu, though the real one is stable.", "r²SCAN puts Cu's and Ag's filled d levels too high, so such a compound's gap is typically 0.8 to 1.5 eV too narrow, and can close."], "caution": "Some of these results are doubtful; see the notes after them.", "values": {"host_band_gap_eV": 2.52, "stable_charges": null, "transition_levels": [{"charges": "+1/0", "above_valence_band_eV": null, "below_conduction_band_eV": null}, {"charges": "0/-1", "above_valence_band_eV": 2.25, "below_conduction_band_eV": 0.27}], "formation_energy_with_fermi_level_at_valence_band_top_eV": {"+1": null, "0": 1.71, "-1": 3.96}, "formation_energy_with_fermi_level_in_mid_gap_eV": 1.71, "growth_for_these_energies": {"favours_the_defect": "most", "chemical_potentials_from_elements_at_0_K_eV": {"H": -0.85}, "in_equilibrium_with": ["the phases into which the crystal would decompose, in its place", "elemental Cu", "solid CuGaO₂ from the Materials Project", "solid GaO(OH) from the Materials Project"]}, "unpaired_electrons": {"+1": 0, "0": 1, "-1": 0}}, "structure": {"cell": {"a": 3.092, "c": 11.411}, "sites": [["Cu", "2d", "1/3", "2/3", 0.2538], ["Sc", "1a", 0, 0, 0], ["Ga", "1b", 0, 0, 0.5], ["O", "2d", "1/3", "2/3", 0.0937], ["O", "2d", "1/3", "2/3", 0.4154]], "relaxed_in": "r²SCAN", "starting_structure": "a calculated one from the Open Quantum Materials Database"}, "ground_state": {"method": "r²SCAN", "program": "our DFT code", "energy_above_hull_meV_per_atom": 38, "magnetic_order": "none"}, "notes_on_the_results": {"notes": ["Aligned by the mean electrostatic potential, HSE06's valence-band top lies 0.76 eV below r²SCAN's, and its conduction-band bottom 0.35 eV above r²SCAN's, whose gap is 1.41 eV with the supercell's settings. Unless it is said below, a deep level stays put while those edges move, so its depth changes by that edge's shift.", "At a charge of +1, it has 3 Cu at 1.71 Å. At a charge of 0, with one unpaired electron and 74% of the atoms' spin on three Cu and one H, it has 3 Cu at 1.70 Å. At a charge of −1, it has 3 Cu at 1.70 Å.", "These energies put the crystal 38 meV per atom above its competing phases of other formulas, so it is taken as level with them, which narrows the chemical potentials' range or fixes them.", "The following capture's numbers are only for information, and aren't settled, since the energy of one of its two charges isn't. At a charge of +1 the defect can capture an electron from the conduction-band bottom, which frees 1.32 eV. The atoms then move, by 0.7 amu^½ Å in mass-weighted distance, and give 0.29 eV to phonons, so the emission peaks at 1.03 eV. Of that relaxation, 0.16 eV is the correction for the cell's size, mostly for the ions' polarisation beyond it. The motion and its forces are only those within the cell. By the forces that set off that motion, the phonons' mean energy is 72 meV. That makes the band 0.34 eV wide at half its height in the cold, and 0.36 eV at 300 K. The classical barrier to capture and the Huang–Rhys factor are too sensitive to the small forces that were left on the initial structure to be given. Any error in HSE06's gap passes into these energies. Stiff modes rule the phonons' mean energy, so a Huang–Rhys factor made from it would be a lower bound. In our tests in GaN, this method's emission peaks were 0.15 to 0.9 eV too low.", "This method gives each carrier all of its band edge's move from r²SCAN to HSE06, or none of it, though a carrier may really take a part. Carriers that several atoms near the defect share are given none, which may leave the calculated state too low at a charge of +1. So the energy at a charge of +1 turns on that, and isn't settled. That leaves the list of stable charges and the level (+1/0) unsettled.", "These numbers aren't settled, and are only for information. The charges that came out stable are +1, 0 and −1. With the Fermi level at the valence-band top, the formation energy came out at 0.50 eV at a charge of +1. Counted from the valence-band top, the runs put the level (+1/0) at 1.20 eV.", "The level (0/−1) lies inside r²SCAN's own conduction band, and would leave the gap if it moved with that edge to HSE06's. Only its likeliest places were calculated, so a lower one may have been missed. Only the nearest neighbours are listed, so longer bonds may be left out. HSE06 often makes so wide a gap too narrow, by a few tenths of an eV or, in the widest, by over 2 eV, so levels may lie further from one edge or both than is given, and one just inside the true gap may be missed. The edges' error also passes into the formation energies of charged states, and of those with a shallow or localised carrier."]}, "run_times": {"this_property": ["Our DFT code, r²SCAN single point (8 atoms, 144 k-points): 5 s on 4 vCPUs (AMD EPYC).", "Our DFT code, HSE06 single point with band energies (8 atoms, 225 k-points, bands at 3 k-points): 69 s on 16 vCPUs (AMD EPYC).", "Our DFT code, r²SCAN single point with band energies (8 atoms, 225 k-points, bands at 4 k-points): 9 s on 4 vCPUs (AMD EPYC).", "Our DFT code, r²SCAN DFPT Γ-point phonons, permittivity and Born charges with their ground state (8 atoms, 225 k-points, further k-points of its own for the field's response): 17 s on 16 vCPUs (AMD EPYC).", "pydefect, finite-size charge corrections, 14 runs: 2 to 4 s each on 4 vCPUs, summing to 31 s.", "Its runs, timed or not, include those on the perfect crystal, and any on an element, but not those behind its hull of competing phases."]}}